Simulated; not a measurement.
{"formula": "Rb3Ho2ErTe6", "space_group": "C2/m", "property": "band gap", "method": {"name": "HSE06, without phonons or spin–orbit coupling", "program": "our DFT code", "known_error": "In our tests on six semiconductors with 4f electrons in the core, HSE06's gap was narrower than the measured one, mostly an edge of absorption, by 0.35 eV on average and by up to 0.6."}, "notes": ["Spin–orbit coupling, which is left out, may narrow this gap.", "In our tests on 257 tellurides, it took 0.2 eV off the gap in the median, and up to 0.6.", "HSE06's band edges were sought on its k-mesh, at points where the ground state's bands lie at or near their edges, and where its own levels pointed to a narrower gap. So a place that symmetry doesn't fix is usually taken from those bands, and is only rough.", "Real 4f levels can lie within the gap, and absorb light below it.", "The gap with spin–orbit coupling isn't calculated, since our PAW files with 4f electrons in the core are only scalar-relativistic.", "Coordinates of k are in the reciprocal axes of the conventional cell.", "The remaining notes are on the crystal's structure and ground state.", "Ho and Er are calculated as trivalent, with their 4f electrons held in the core, so those moments and levels are left out. Their PAW files are pslibrary's, regenerated with an added f projector that was set by agreement with VASP."], "structure": {"cell": {"a": 7.715, "b": 13.362, "c": 8.813, "beta": 106.97}, "sites": [["Rb", "2a", 0, 0, 0], ["Rb", "4g", 0, 0.333, 0], ["Ho", "4h", 0, 0.1666, 0.5], ["Er", "2d", 0, 0.5, 0.5], ["Te", "4i", 0.2345, 0, 0.7005], ["Te", "8j", 0.233, 0.3338, 0.7004]], "relaxed_in": "r²SCAN+rVV10", "starting_structure": "a calculated one from the Alexandria database"}, "values": {"band_gap_eV": 1.96, "gap_type": "indirect", "valence_top_at": "Γ", "conduction_bottom_at": "zone-boundary point k = (0, 1, 0)", "least_direct_gap_eV": 2.66, "least_direct_gap_at": "near k = (0, 0.85, 0)", "band_gap_with_spin_orbit_eV": null}, "ground_state": {"method": "r²SCAN+rVV10", "program": "our DFT code", "energy_above_hull_meV_per_atom": 0, "band_gap_eV": 1.6, "magnetic_order_without_4f_moments": "none"}, "run_times": {"this_property": ["Our DFT code, HSE06 single point with band energies (12 atoms, 3×3×3 k-mesh, bands at 7 k-points): 6.1 min on 16 vCPUs (Intel Xeon)."]}}